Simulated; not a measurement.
{"molecule": "Ru(vtms)(CO)4", "what": "The cross section and rate for the ionisation of tetracarbonyl(vinyltrimethylsilane)ruthenium by electrons, with its polarisability, in the gas", "formula": "C9H12O4RuSi", "ligands": {"vtms": "vinyltrimethylsilane", "CO": "carbonyl"}, "about": "Each species is calculated as one molecule in vacuum, in its lowest form found. Molecules are chosen to fill series, and some have never been made.", "series": ["The ions of M(vtms)(CO)4, in the gas", "The ions of Ru(CO)4L (L neutral), in the gas"], "method": {"structure": "The lowest form found of the neutral, a singlet, from starts that the learned potential OrbMol-v2 proposed. It was relaxed in ωB97X-D3(BJ), in PySCF.", "cross_section": "The binary-encounter-Bethe (BEB) model of Kim and Rudd (Phys. Rev. A 50, 3954), a formula with no fitted constant, on the binding and kinetic energies of Hartree–Fock orbitals from PySCF 2.15.1. Those are in def2-TZVP. The level with the largest share (99%) of the orbital that ωB97X-D3(BJ)'s ion lacks is moved to ωB97M-V's vertical ionisation energy, as is any that lies above that, and the others keep Hartree–Fock's energies, which are often too deep. The rates depend strongly on those levels, so they're rougher than the peak. It's the total over all the ions that a collision gives, but leaves out excitation followed by autoionisation. Orbitals of like energies are listed together. Atoms beyond Ne have that basis uncontracted, and SBKJC core potentials, after Huo and Kim (Chem. Phys. Lett. 319, 576). Ionisation from those cores is left out.", "on_G₀W₀'s_levels": "The same sum, on ωB97X-D3(BJ)'s orbitals in that basis, with their binding energies from PySCF's G₀W₀ (density-fitted, by analytic continuation), and with no level moved. Each estimates a band of the photoelectron spectrum, without spin–orbit coupling, though beyond about 20 eV a real band often breaks up into satellites. Levels that DFT puts deeper than 40 eV only keep DFT's energies, and are marked so. A level's make-up is Löwdin's, in the free atoms' orbitals.", "dipole_and_polarisability": "ωB97M-V without its VV10 term, in PySCF, with all electrons in x2c-TZVPPall and diffuse functions. The polarisability is the electronic part alone, from the dipole in small static fields."}, "checks_against_measurements": ["On 1 measured peak cross section of a transition metal's compound, BEB on Hartree–Fock's levels is off by 0.30 Å² (2.0%), but that is too few to judge. BEB on G₀W₀'s levels is off by 9.7%.", "The rates, and the cross sections away from the peak, aren't checked.", "On 23 measured first photoelectron bands of transition metals' compounds (mostly closed shells), G₀W₀ is off by a mean of 0.25 eV (2.6%) and at most 0.7 eV, which passes the limit of 5% that was set beforehand. Their deeper levels aren't checked.", "On 16 measured polarisabilities (of hydrides, halides, three metallocenes and OsO4), ωB97M-V is off by a mean of 0.31 Å³ (3.6%), which passes the limit of 6% that was set beforehand, as do its trends. It had no case like this one, so this counts as unchecked."], "vertical_ionisation_energy_eV": {"ωB97M-V": 7.97, "PBE0-D3(BJ)": 8.02, "r²SCAN-D4": 8.03, "B2GP-PLYP-D3(BJ)": 8.31}, "Hartree–Fock_orbitals_[binding_eV,kinetic_eV,electrons]": [[8.5, 44.7, 2, "moved to the ionisation energy"], [9.5, 46.5, 2], [11.3, 43.9, 4], [11.6, 60.5, 2], [11.7, 31.7, 2], [12.1, 32.1, 2], [12.4, 41.2, 2], [14.5, 27.0, 6], [14.8, 27.2, 2], [15.2, 25.1, 4], [15.7, 26.3, 2], [16.1, 41.5, 2], [16.7, 36.1, 2], [17.4, 49.5, 6], [17.5, 53.3, 4], [17.9, 44.1, 2], [18.0, 51.2, 6], [18.3, 49.6, 2], [18.5, 41.2, 2], [19.4, 51.6, 2], [21.7, 34.4, 2], [22.1, 69.1, 6], [22.8, 63.2, 2], [25.0, 32.9, 4], [26.2, 29.6, 2], [27.9, 35.9, 2], [41.4, 77.6, 8], [60.8, 59.6, 6], [88.2, 37.2, 2], [307.3, 436.0, 18], [562.3, 794.4, 8]], "BEB_cross_section_Å²": {"8 eV": 0.00576, "10 eV": 0.429, "12 eV": 1.19, "15 eV": 3.44, "20 eV": 9.11, "30 eV": 19.1, "50 eV": 28.1, "70 eV": 30.6, "100 eV": 30.5, "200 eV": 25.1, "500 eV": 15.1, "1000 eV": 9.28}, "its_peak": {"eV": 82, "Å²": 30.9}, "BEB_rate_coefficient_for_Maxwellian_electrons_m³_per_s": {"kT = 2 eV": {"value": 7.4e-16, "with_the_methods'_highest_and_lowest_ionisation_energies": [6.6e-16, 7.4e-16]}, "kT = 3 eV": {"value": 5.4e-15, "with_the_methods'_highest_and_lowest_ionisation_energies": [5.1e-15, 5.4e-15]}, "kT = 5 eV": {"value": 3.5e-14, "with_the_methods'_highest_and_lowest_ionisation_energies": [3.4e-14, 3.5e-14]}, "kT = 10 eV": {"value": 1.9e-13, "with_the_methods'_highest_and_lowest_ionisation_energies": [1.9e-13, 1.9e-13]}}, "on_G₀W₀'s_levels": {"G₀W₀_levels_[binding_eV,kinetic_eV,electrons,make-up]": [[8.0, 47.1, 2, "41% C 2p, 35% Ru 4d"], [8.5, 51.4, 2, "44% Ru 4d, 34% C 2p"], [9.8, 49.6, 2, "43% Ru 4d, 31% C 2p"], [10.0, 53.7, 2, "54% Ru 4d, 24% C 2p"], [10.2, 43.5, 2, "48% C 2p, 31% Ru 4d"], [10.8, 32.2, 2, "62% C 2p"], [11.0, 37.6, 4, "54% C 2p, 20% Ru 4d"], [13.6, 28.0, 8, "58% C 2p, 37% H 1s"], [14.1, 28.3, 2, "56% C 2p, 30% H 1s"], [14.2, 41.4, 2, "41% C 2p, 24% C 2s"], [14.3, 25.3, 2, "59% C 2p, 33% H 1s"], [14.5, 30.2, 2, "57% C 2p, 22% H 1s"], [15.0, 36.2, 2, "53% C 2p"], [15.4, 54.1, 4, "46% O 2p, 26% C 2p"], [15.7, 50.0, 6, "48% O 2p, 31% C 2p"], [15.7, 53.4, 2, "65% O 2p, 30% C 2p"], [16.0, 42.9, 2, "44% C 2p, 37% O 2p"], [16.4, 51.8, 6, "60% O 2p, 32% C 2p"], [16.6, 40.9, 2, "44% C 2p, 37% O 2p"], [16.8, 57.1, 2, "39% O 2p"], [18.9, 66.2, 6, "46% O 2p, 22% C 2s"], [19.1, 41.9, 2, "32% C 2s, 22% H 1s"], [19.5, 60.2, 2, "31% O 2p, 29% C 2s"], [22.0, 33.7, 4, "51% C 2s, 37% H 1s"], [22.8, 30.0, 2, "49% C 2s, 31% H 1s"], [23.7, 36.3, 2, "60% C 2s"], [34.9, 78.8, 8, "57% O 2s"], [53.9, 60.0, 6, "97% Ru 4p", "DFT's"], [77.4, 37.5, 2, "93% Ru 4s", "DFT's"], [281.1, 435.4, 18, "99% C 1s", "DFT's"], [525.5, 793.7, 8, "100% O 1s", "DFT's"]], "BEB_cross_section_Å²": {"10 eV": 0.582, "12 eV": 2.12, "15 eV": 5.22, "20 eV": 12.8, "30 eV": 24.4, "50 eV": 33.9, "70 eV": 36.3, "100 eV": 35.7, "200 eV": 28.9, "500 eV": 17.3, "1000 eV": 10.5}, "its_peak": {"eV": 78, "Å²": 36.4}, "BEB_rate_coefficient_for_Maxwellian_electrons_m³_per_s": {"kT = 2 eV": 1.1e-15, "kT = 3 eV": 7.9e-15, "kT = 5 eV": 4.8e-14, "kT = 10 eV": 2.5e-13}, "agreement": "Its first level, at 8.01 eV, is within 1% of ωB97M-V's vertical ionisation energy. Its peak is 18% above that on Hartree–Fock's levels, and its rate at kT = 3 eV is 47% above theirs."}, "in_ωB97M-V": {"dipole_moment_D": 0.94, "mean_polarisability_Å³": 27.0}, "atoms_in_ωB97X-D3(BJ)_Å": "Ru 0.000 0.000 0.000; C -0.288 0.018 2.175; C -0.654 1.304 1.664; Si -2.392 1.992 1.676; C -2.969 2.537 -0.022; C -2.370 3.500 2.792; C -3.595 0.747 2.399; H -1.071 -0.677 2.495; H 0.647 -0.108 2.731; H 0.093 2.096 1.805; H -3.126 1.689 -0.706; H -2.231 3.210 -0.487; H -3.922 3.085 0.056; H -3.373 3.950 2.874; H -2.032 3.236 3.807; H -1.688 4.272 2.400; H -4.601 1.197 2.441; H -3.678 -0.183 1.820; H -3.305 0.483 3.428; C -1.767 -0.781 -0.196; O -2.782 -1.278 -0.336; C 1.760 0.765 0.325; O 2.777 1.223 0.548; C 0.790 -1.711 -0.439; O 1.273 -2.714 -0.694; C -0.224 1.045 -1.622; O -0.358 1.660 -2.575", "run_times": ["ωB97X-D3(BJ) relaxations of a neutral species, with its vibrations, and its single points in four functionals and with spin–orbit coupling, and its ions at that structure, its Hartree–Fock orbitals and its dipole in small fields, in PySCF (27 atoms): 3,417 s on 16 vCPUs (AMD EPYC).", "ωB97X-D3(BJ) single points of a neutral and its cation, with the neutral's Hartree–Fock orbitals and G0W0 levels, in PySCF (27 atoms): 594 s on 32 vCPUs (Intel Xeon)."]}